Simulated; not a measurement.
{"material": "amorphous Al₅₀Y₂₈Sc₁₃La₉ oxide", "nominal_atomic_percent": {"Al": 20.0, "La": 3.6, "O": 60.0, "Sc": 5.2, "Y": 11.2}, "how_its_cells_were_made": "The learned potential PET-MAD-S 1.6 cooled 6 melts of about 100 atoms (starting temperature 3300 to 3900 K) at 73 to 85 K/ps, with its pressure corrected to DFT's, to 45% of their starting temperature, and then to 300 K in a few ps. VASP, in r²SCAN+rVV10 without spin, then relaxed each glass's atoms and volume at 0 K. Springs kept the hot anions from pairing. So fast a quench leaves more disorder than a real glass has, and the composition may really crystallise or unmix.", "cell": "Number 2 of 6. One cell's values scatter about the glass's.", "atoms_in_the_cell": {"Al": 20, "La": 3, "O": 60, "Sc": 5, "Y": 12}, "structure": {"method": "A learned potential's quench, last relaxed in r²SCAN+rVV10 by our DFT code.", "cubic_cell_side_angstrom": 10.87, "positions_angstrom": {"Al": [[2.81, 5.14, 5.95], [8.47, 8.07, 3.99], [9.82, 0.75, 9.93], [1.21, 7.13, 7.26], [6.97, 7.18, 1.54], [0.13, 1.11, 2.39], [7.68, 3.43, 3.31], [10.04, 6.98, 1.62], [6.24, 8.97, 10.0], [5.4, 1.47, 3.7], [8.17, 0.45, 4.33], [2.83, 5.01, 0.32], [3.0, 10.15, 3.0], [10.14, 0.99, 7.14], [10.57, 9.43, 8.36], [1.34, 7.62, 10.23], [10.43, 2.49, 4.51], [5.64, 5.03, 10.49], [6.67, 1.08, 9.53], [7.48, 1.56, 1.34]], "La": [[0.43, 9.6, 4.76], [8.87, 6.42, 9.45], [7.65, 9.24, 7.08]], "O": [[5.71, 7.82, 6.28], [4.27, 0.53, 2.48], [10.65, 7.22, 10.86], [6.91, 7.89, 3.17], [6.81, 7.7, 8.93], [8.74, 1.09, 6.03], [3.94, 5.62, 4.62], [7.22, 4.49, 10.07], [4.28, 8.93, 2.34], [6.87, 8.77, 0.73], [2.76, 10.85, 4.68], [7.74, 0.26, 2.56], [2.83, 3.79, 7.08], [6.05, 2.5, 2.18], [4.5, 8.69, 10.03], [8.46, 6.44, 1.11], [6.18, 0.52, 0.47], [0.32, 10.4, 6.97], [7.08, 2.08, 4.4], [0.46, 7.45, 5.68], [9.13, 10.76, 8.39], [3.03, 5.85, 1.89], [0.31, 5.72, 7.83], [9.11, 3.69, 4.58], [2.37, 8.55, 3.89], [4.17, 2.7, 4.15], [4.83, 5.22, 8.96], [10.01, 4.33, 10.04], [8.91, 4.22, 7.38], [1.66, 3.8, 10.8], [8.4, 6.81, 5.23], [5.58, 6.36, 0.83], [9.96, 0.85, 3.8], [8.23, 1.52, 10.44], [10.42, 1.99, 8.69], [1.16, 8.28, 8.6], [5.83, 10.66, 4.4], [2.84, 6.59, 6.93], [6.19, 4.21, 6.28], [2.04, 8.66, 0.59], [5.07, 1.89, 9.52], [6.71, 4.9, 3.34], [9.45, 8.13, 7.93], [0.61, 2.68, 3.05], [0.12, 5.66, 2.28], [2.66, 6.44, 10.18], [4.36, 4.06, 0.52], [1.29, 4.9, 5.07], [7.12, 2.18, 8.09], [1.38, 10.74, 2.39], [10.78, 10.09, 10.01], [6.29, 10.35, 8.86], [3.67, 9.21, 7.31], [4.0, 1.35, 7.04], [8.56, 9.6, 4.84], [0.35, 2.13, 6.04], [9.95, 8.09, 2.99], [8.62, 2.88, 1.93], [2.82, 0.61, 10.41], [10.7, 1.27, 0.68]], "Sc": [[6.07, 9.97, 2.24], [1.37, 10.52, 0.35], [3.83, 7.72, 0.86], [8.51, 3.3, 9.17], [7.74, 2.92, 6.28]], "Y": [[0.87, 3.82, 8.71], [10.59, 3.81, 1.21], [4.51, 7.3, 8.21], [6.3, 6.05, 5.18], [1.74, 6.47, 3.59], [2.63, 1.97, 5.56], [3.96, 10.81, 8.65], [4.31, 1.78, 0.65], [4.93, 3.29, 7.82], [10.05, 5.48, 5.86], [4.66, 4.43, 2.84], [4.24, 9.2, 5.32]]}}, "density": {"method": "The volume that VASP's r²SCAN+rVV10 gave after the learned potential's quench.", "known_error": "It was 4% from the measured density (root mean square) in 45 oxide glasses and dense films.", "g_per_cm3": 4.15}, "thermal_conductivity": {"method": "Calculated by the harmonic theory of Allen and Feldman, in r²SCAN+rVV10 without spin, by our plane-wave PAW DFT code. That relaxed the cell's atoms again at its volume, to 0.003 eV/Å, and found its force constants by perturbation theory, at 500 eV and Γ. They were interpolated to 4×4×4 wavevectors, with the long-ranged forces of the Born charges. A mode's diffusivity sums its couplings to the others by the heat flux, and we gave that sum's delta function a Gaussian's standard deviation of 1.2 meV, which is four spacings of the lower half of the modes. The modes have Bose–Einstein statistics, and the structure is frozen at every temperature. Anharmonicity, the long free paths of sound waves, any electrons' heat and a film's interfaces are left out.", "known_error": "It usually reads low, and it failed its check on films. For about 55 bulk oxide glasses at room temperature, it gave a median 0.8 of the measured value, and 0.65 to 1.1 for eight in ten. About a quarter of those were measured as diffusivities, which we multiplied by our own heat capacities. For 19 oxide and nitride films the median was 0.8 too, but that range was 0.5 to 1.6, and it predicted the changes between one laboratory's films no better than assuming none. In–Zn and In–Ga–Zn oxides read 0.45 to 0.75, and no oxide of Hf or Zr could be checked. Other temperatures are nearly unchecked, and the cold values can be much lower still, as Si₃N₄'s was at 100 K.", "at_300_k_w_per_m_k": 0.964, "along_x_y_and_z_at_300_k_w_per_m_k": [0.888, 0.95, 1.05], "by_temperature_w_per_m_k": {"100 K": 0.441, "150 K": 0.639, "200 K": 0.784, "250 K": 0.889, "300 K": 0.964, "400 K": 1.06, "500 K": 1.11, "600 K": 1.14}}, "dielectric_response": {"method": "Perturbation theory in r²SCAN+rVV10 by our DFT code, on a shifted 2×2×2 mesh, with the ions' part from the harmonic modes at Γ. One soft mode can dominate that part in a cell.", "known_error": "These weren't themselves checked against measurements. In 356 oxide cells both constants were a median 2% above those of a method in VASP, whose static constant erred by about 25% against measured oxides. That one was 1.6 to 1.8 times too high for five of nine films with much La or Zr, and only 0.4 to 0.6 of the four highest measured constants, those of Nb₂O₅, SrTa₂O₆, LaLuO₃ and a bismuth borate.", "electronic_dielectric_constant": 3.4, "static_dielectric_constant": 12.7, "mean_born_charges_e": {"Al": 2.74, "La": 3.97, "O": -2.13, "Sc": 3.47, "Y": 3.66}}, "run_times": ["r²SCAN+rVV10 relaxation, perturbation theory with a field and Allen–Feldman sums in our DFT code (100 atoms): 351 s on 16 vCPUs (AMD EPYC)."]}